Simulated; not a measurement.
{"molecule": "Hf(CH2tBu)Cl3", "what": "How trichloro(neopentyl)hafnium ionises, takes up an electron and breaks into ions, in the gas", "formula": "C5H11Cl3Hf", "ligands": {"CH2tBu": "neopentyl"}, "about": "Each species is calculated as one molecule in vacuum, in its lowest form found. Molecules are chosen to fill series, and some have never been made.", "series": ["The ions of M(CH2tBu)Cl3, in the gas", "The ions of HfCl3X, in the gas", "Ions by the loss of CH2tBu from M(CH2tBu)Cl3, in the gas", "Ions by the loss of X from HfCl3X, in the gas", "Ions by the loss of Cl from M(CH2tBu)Cl3, in the gas", "Ions by the loss of Cl from HfCl3X, in the gas"], "method": {"program": "PySCF 2.15.1, with density fitting. Our own code converges most of its orbitals, by direct minimisation, moves the atoms, and does some of its sums in a faster order.", "structures": "Relaxed in ωB97X-D3(BJ) and def2-TZVP (def2-SVP on C and H past 12 atoms), with core potentials beyond Kr, and with diffuse s and p functions for an anion. Differences of its forces gave the harmonic vibrations. Hirshfeld's charges and spins rest on spherical, spin-restricted Hartree–Fock atoms in their ground configurations, with fractional fillings.", "search": "A neutral's shapes, conformers and spins were searched with the learned potential OrbMol-v2, and then with DFT. Each ion was relaxed in its likely spins, first in def2-SVP, from the neutral's structure, from forms that the potential proposed and, with up to 8 atoms, from stretched and bent ones. It's the lowest form that any start reached, even if its bonds changed. Other isomers weren't searched for, and may lie lower.", "energies": "Differences of single points on those structures, with all electrons and scalar relativity (X2C), in x2c-TZVPPall with diffuse s, p and d functions (on H, x2c-TZVPall with a diffuse s). Each electronic state is the lowest found in ωB97X-D3(BJ), and the other methods start from it. Open shells are unrestricted, and so is a singlet where that was found to lower it. The main method is ωB97M-V, whose VV10 term is added after convergence, and B2GP-PLYP is a double hybrid. Each species has the spin that is lowest in ωB97M-V, unless all three other functionals put another lower. PBE0, and r²SCAN more so, tend to spread a hole or an extra electron too widely, which makes such ions too stable. An anion counts only if it holds its electron, in ωB97M-V and at its own structure, since the energy of one that doesn't depends on the basis.", "shared_terms": "Every method's value includes the same spin–orbit shift, from two-component X2C with Boettger's screening, in a split-valence basis, with 30% exact and 70% non-collinear Slater exchange, whose spin part is scaled where a transition metal's spin would otherwise change. In tests that scaling itself lowered a state by up to 0.14 eV (2% of an ionisation energy), and which states had it isn't recorded. The shift can also miss much of a degenerate level's lowering, which matters most in small radicals of heavy metals. Adiabatic values and thresholds are for 0 K, with the same unscaled zero-point energies. Vertical ones have none. An affinity is positive where the anion lies below the neutral.", "neutrals_whose_search_was_refined_in_PBE0-D3(BJ)_in_dft": ["Hf(CH2tBu)Cl3", "HfCl3", "CH2tBu"]}, "checks_against_measurements": ["On 24 measured vertical ionisation energies of transition metals' compounds (d⁰ and d¹⁰ halides and oxides, metallocenes and two carbonyls), ωB97M-V is off by a mean of 0.22 eV (2.3%), which passes the limit of 5% that was set beforehand, as do its trends. It had no case like this one, so this counts as unchecked.", "On 23 measured adiabatic ionisation energies of transition metals' compounds (small oxides, carbonyls, Cp compounds and three monofluorides), ωB97M-V is off by a mean of 0.22 eV (2.9%), which passes the limit of 5% that was set beforehand, as do its trends. It had no case like this one, so this counts as unchecked.", "On 36 measured adiabatic electron affinities of transition metals' compounds (mostly oxides and carbonyls, with only two halides), ωB97M-V is off by a mean of 0.20 eV (9.8%), which passes the limit of 12% that was set beforehand, as do its trends. It had no case like this one, so this counts as unchecked.", "On 14 measured vertical detachment energies (two thirds of them of metal halides' closed-shell anions), ωB97M-V is off by a mean of 0.13 eV (2.7%), but that is too few to judge. It gave no value for 1 more. Its mean signed error is -2.0%, and its largest is 0.22 eV. Its differences between related molecules are 17% off, and 5 of the 5 that are clearly not zero have the right sign. The other methods' mean errors are PBE0-D3(BJ) 11.1% on 14, r²SCAN-D4 15.0% on 14, B2GP-PLYP-D3(BJ) 5.4% on 14, CCSD(T) 1.2% on 14.", "On 16 measured thresholds of dissociative ionisation (of halomethanes, three hydrides and three carbonyls), ωB97M-V is off by a mean of 0.25 eV (2.1%), which passes the limit of 3% that was set beforehand, as do its trends. It had no case like this one, so this counts as unchecked.", "Vertical affinities and the other thresholds have no check of their own."], "check_of_the_search": "120 of these molecules, of up to 25 atoms, were drawn at random and calculated again from other starts, with twice the search. Of 63 main-group ones, 59 kept their ionisation energies and adiabatic affinity within 0.05 eV (about 0.5% of an ionisation energy), and in 1 a value changed by over 0.2 eV or only one search found the ion. Of 57 with a transition metal, 54 kept their ionisation energies and adiabatic affinity within 0.05 eV (about 0.5% of an ionisation energy), and in none a value changed by over 0.2 eV or only one search found the ion.", "check_in_a_second_code": "Psi4 1.11 repeated ωB97M-V's single points for 56 small molecules drawn at random, from its own first guess and with no search for the electronic state. Of 99 adiabatic ionisation energies and affinities, 88 agree within 0.02 eV (about 0.2% of an ionisation energy, or 1% of an affinity), and 9 differ by over 0.1 eV. In 8 of those Psi4's total energies are the higher, as they would be if it stopped in a higher state. The median difference is 0.3 meV. ", "ionisation": {"vertical_ionisation_energy": {"eV": {"ωB97M-V": 9.72, "PBE0-D3(BJ)": 9.5, "r²SCAN-D4": 9.35, "B2GP-PLYP-D3(BJ)": 9.63}, "agreement": "They agree on its sign, and span 0.37 eV (4% of ωB97M-V's).", "of_which_eV": {"spin–orbit": 0.0}}, "adiabatic_ionisation_energy": {"the_ion_is": "rearranged", "eV": {"ωB97M-V": 8.81, "PBE0-D3(BJ)": 8.64, "r²SCAN-D4": 8.53, "B2GP-PLYP-D3(BJ)": 8.71}, "agreement": "They agree on its sign, and span 0.28 eV (3% of ωB97M-V's).", "of_which_eV": {"zero-point": -0.02, "spin–orbit": 0.01}}, "the_ion's_relaxation_from_the_neutral's_structure_in_ωB97M-V_eV": -0.89, "the_orbital_that_is_emptied_in_ωB97M-V": {"percent_on": {"C 2p": 69, "Hf 5d": 13, "H 1s": 6}, "rms_radius_Å": 1.8, "without_that_electron_it_is_a": "doublet"}, "notes": ["Hf(CH2tBu)Cl3⁺ has 2 new Hf–C contacts at a bonding distance (2.84, 2.85 Å) and 2 new Hf–H contacts at a bonding distance (2.30 Å).", "A spectrum is unlikely to show the adiabatic value, since that form is so unlike the neutral, and a barrier may lie between them."]}, "attachment": {"vertical_electron_affinity": {"eV": {"ωB97M-V": 0.28, "PBE0-D3(BJ)": 0.28, "r²SCAN-D4": 0.29, "B2GP-PLYP-D3(BJ)": 0.11}, "agreement": "They agree on its sign, and span 0.18 eV (64% of ωB97M-V's).", "of_which_eV": {"spin–orbit": 0.04}}, "adiabatic_electron_affinity": {"eV": {"ωB97M-V": 0.81, "PBE0-D3(BJ)": 0.77, "r²SCAN-D4": 0.79, "B2GP-PLYP-D3(BJ)": 0.71}, "agreement": "They agree on its sign, and span 0.10 eV (12% of ωB97M-V's).", "of_which_eV": {"zero-point": 0.04, "spin–orbit": -0.01}}, "anion's_vertical_detachment_energy": {"eV": {"ωB97M-V": 1.81, "PBE0-D3(BJ)": 1.79, "r²SCAN-D4": 1.83, "B2GP-PLYP-D3(BJ)": 1.71}, "agreement": "They agree on its sign, and span 0.12 eV (7% of ωB97M-V's).", "of_which_eV": {"spin–orbit": 0.02}}, "the_ion's_relaxation_from_the_neutral's_structure_in_ωB97M-V_eV": -0.54, "the_extra_electron's_orbital_in_the_relaxed_anion_in_ωB97M-V": {"percent_on": {"Hf 5d": 64, "Hf 6s": 18, "Cl 3p": 7, "beyond the free atoms' filled and partly filled shells": 8}, "rms_radius_Å": 1.8, "without_that_electron_it_is_a": "singlet"}}, "breaking": {"a_threshold_is": "The least energy that an electron has to bring, for two parts at rest in their lowest forms. An ion can appear later than that, since no barrier or rate of breaking is calculated, and attachment happens only at the molecule's resonances, which aren't calculated either. A negative threshold means that the step gives out energy. To break a bond into neutrals or an ion pair, an electron usually has to excite the molecule first, which can take several eV more than the energy given. Only the breaks that are listed were calculated, and another, such as one within a ligand or the loss of H2 or HX, may need less.", "breaks": [{"parts": [{"species": "HfCl3", "name": "hafnium trichloride", "spins": {"HfCl3": "doublet", "HfCl3⁺": "singlet", "HfCl3⁻": "singlet"}, "in_ωB97M-V_eV": {"adiabatic ionisation energy": 7.78, "adiabatic electron affinity": 1.34}}, {"species": "CH2tBu", "name": "neopentyl radical", "spins": {"CH2tBu": "doublet", "CH2tBu⁺": "singlet", "CH2tBu⁻": "singlet"}, "in_ωB97M-V_eV": {"adiabatic ionisation energy, to CH2tBu⁺ (rearranged)": 6.37, "adiabatic electron affinity": 0.12}, "notes": ["CH2tBu⁺ has 1 stretched or broken C–C bond (2.40 Å) and 1 new C–C contact at a bonding distance (1.57 Å)."]}], "thresholds": [{"bond dissociation energy at 0 K": "Hf(CH2tBu)Cl3 → HfCl3 + CH2tBu", "eV": {"ωB97M-V": 3.31, "PBE0-D3(BJ)": 3.19, "r²SCAN-D4": 3.06, "B2GP-PLYP-D3(BJ)": 3.31}, "agreement": "They agree on its sign, and span 0.25 eV (8% of ωB97M-V's).", "of_which_eV": {"zero-point": -0.11, "spin–orbit": 0.05}}, {"dissociative ionisation": "e⁻ + Hf(CH2tBu)Cl3 → HfCl3⁺ + CH2tBu + 2 e⁻", "eV": {"ωB97M-V": 11.09, "PBE0-D3(BJ)": 10.94, "r²SCAN-D4": 10.84, "B2GP-PLYP-D3(BJ)": 11.07}, "agreement": "They agree on its sign, and span 0.25 eV (2% of ωB97M-V's).", "of_which_eV": {"zero-point": -0.09, "spin–orbit": 0.03}, "dissociation_energy_of_Hf(CH2tBu)Cl3⁺_into_these_in_ωB97M-V_eV": 2.28}, {"dissociative ionisation": "e⁻ + Hf(CH2tBu)Cl3 → HfCl3 + CH2tBu⁺ (rearranged) + 2 e⁻", "eV": {"ωB97M-V": 9.68, "PBE0-D3(BJ)": 9.61, "r²SCAN-D4": 9.53, "B2GP-PLYP-D3(BJ)": 9.77}, "agreement": "They agree on its sign, and span 0.24 eV (2% of ωB97M-V's).", "of_which_eV": {"zero-point": -0.06, "spin–orbit": 0.05}, "dissociation_energy_of_Hf(CH2tBu)Cl3⁺_into_these_in_ωB97M-V_eV": 0.87}, {"dissociative attachment": "e⁻ + Hf(CH2tBu)Cl3 → HfCl3⁻ + CH2tBu", "eV": {"ωB97M-V": 1.98, "PBE0-D3(BJ)": 2.0, "r²SCAN-D4": 1.96, "B2GP-PLYP-D3(BJ)": 1.98}, "agreement": "They agree on its sign, and span 0.04 eV (2% of ωB97M-V's).", "of_which_eV": {"zero-point": -0.12, "spin–orbit": 0.03}, "dissociation_energy_of_Hf(CH2tBu)Cl3⁻_into_these_in_ωB97M-V_eV": 2.79}, {"dissociative attachment": "e⁻ + Hf(CH2tBu)Cl3 → HfCl3 + CH2tBu⁻", "eV": {"ωB97M-V": 3.19, "PBE0-D3(BJ)": 3.23, "r²SCAN-D4": 3.11, "B2GP-PLYP-D3(BJ)": 3.28}, "agreement": "They agree on its sign, and span 0.17 eV (5% of ωB97M-V's).", "of_which_eV": {"zero-point": -0.16, "spin–orbit": 0.05}, "dissociation_energy_of_Hf(CH2tBu)Cl3⁻_into_these_in_ωB97M-V_eV": 4.01}, {"ion pair": "e⁻ + Hf(CH2tBu)Cl3 → HfCl3⁻ + CH2tBu⁺ (rearranged) + e⁻", "eV": {"ωB97M-V": 8.34, "PBE0-D3(BJ)": 8.41, "r²SCAN-D4": 8.43, "B2GP-PLYP-D3(BJ)": 8.44}, "agreement": "They agree on its sign, and span 0.10 eV (1% of ωB97M-V's).", "of_which_eV": {"zero-point": -0.08, "spin–orbit": 0.03}}]}, {"parts": [{"species": "Hf(CH2tBu)Cl2", "name": "dichloro(neopentyl)hafnium", "spins": {"Hf(CH2tBu)Cl2": "doublet", "Hf(CH2tBu)Cl2⁺": "singlet", "Hf(CH2tBu)Cl2⁻": "singlet"}, "in_ωB97M-V_eV": {"adiabatic ionisation energy, to Hf(CH2tBu)Cl2⁺ (rearranged)": 6.13, "adiabatic electron affinity": 1.06}, "notes": ["Hf(CH2tBu)Cl2⁺ has 3 new Hf–C contacts at a bonding distance (2.45, 2.62, 2.66 Å) and 2 new Hf–H contacts at a bonding distance (2.25, 2.27 Å)."]}, {"species": "Cl", "name": "chlorine atom", "spins": {"Cl": "doublet", "Cl⁺": "triplet", "Cl⁻": "singlet"}, "in_ωB97M-V_eV": {"adiabatic ionisation energy": 12.99, "adiabatic electron affinity": 3.59}}], "thresholds": [{"bond dissociation energy at 0 K": "Hf(CH2tBu)Cl3 → Hf(CH2tBu)Cl2 + Cl", "eV": {"ωB97M-V": 5.41, "PBE0-D3(BJ)": 5.34, "r²SCAN-D4": 5.39, "B2GP-PLYP-D3(BJ)": 5.44}, "agreement": "They agree on its sign, and span 0.10 eV (2% of ωB97M-V's).", "of_which_eV": {"zero-point": -0.06, "spin–orbit": -0.03}}, {"dissociative ionisation": "e⁻ + Hf(CH2tBu)Cl3 → Hf(CH2tBu)Cl2⁺ (rearranged) + Cl + 2 e⁻", "eV": {"ωB97M-V": 11.54, "PBE0-D3(BJ)": 11.44, "r²SCAN-D4": 11.48, "B2GP-PLYP-D3(BJ)": 11.48}, "agreement": "They agree on its sign, and span 0.10 eV (1% of ωB97M-V's).", "of_which_eV": {"zero-point": -0.03, "spin–orbit": -0.06}, "dissociation_energy_of_Hf(CH2tBu)Cl3⁺_into_these_in_ωB97M-V_eV": 2.73}, {"dissociative ionisation": "e⁻ + Hf(CH2tBu)Cl3 → Hf(CH2tBu)Cl2 + Cl⁺ + 2 e⁻", "eV": {"ωB97M-V": 18.39, "PBE0-D3(BJ)": 18.32, "r²SCAN-D4": 18.42, "B2GP-PLYP-D3(BJ)": 18.33}, "agreement": "They agree on its sign, and span 0.10 eV (1% of ωB97M-V's).", "of_which_eV": {"zero-point": -0.06, "spin–orbit": 0.0}, "dissociation_energy_of_Hf(CH2tBu)Cl3⁺_into_these_in_ωB97M-V_eV": 9.58}, {"dissociative attachment": "e⁻ + Hf(CH2tBu)Cl3 → Hf(CH2tBu)Cl2⁻ + Cl", "eV": {"ωB97M-V": 4.35, "PBE0-D3(BJ)": 4.42, "r²SCAN-D4": 4.52, "B2GP-PLYP-D3(BJ)": 4.37}, "agreement": "They agree on its sign, and span 0.17 eV (4% of ωB97M-V's).", "of_which_eV": {"zero-point": -0.09, "spin–orbit": -0.03}, "dissociation_energy_of_Hf(CH2tBu)Cl3⁻_into_these_in_ωB97M-V_eV": 5.16}, {"dissociative attachment": "e⁻ + Hf(CH2tBu)Cl3 → Hf(CH2tBu)Cl2 + Cl⁻", "eV": {"ωB97M-V": 1.82, "PBE0-D3(BJ)": 1.82, "r²SCAN-D4": 1.82, "B2GP-PLYP-D3(BJ)": 1.93}, "agreement": "They agree on its sign, and span 0.11 eV (6% of ωB97M-V's).", "of_which_eV": {"zero-point": -0.06, "spin–orbit": 0.01}, "dissociation_energy_of_Hf(CH2tBu)Cl3⁻_into_these_in_ωB97M-V_eV": 2.63}, {"ion pair": "e⁻ + Hf(CH2tBu)Cl3 → Hf(CH2tBu)Cl2⁺ (rearranged) + Cl⁻ + e⁻", "eV": {"ωB97M-V": 7.95, "PBE0-D3(BJ)": 7.92, "r²SCAN-D4": 7.91, "B2GP-PLYP-D3(BJ)": 7.97}, "agreement": "They agree on its sign, and span 0.06 eV (1% of ωB97M-V's).", "of_which_eV": {"zero-point": -0.03, "spin–orbit": -0.02}}]}], "notes": ["In ωB97M-V the lowest dissociative ionisation here is e⁻ + Hf(CH2tBu)Cl3 → HfCl3 + CH2tBu⁺ (rearranged) + 2 e⁻, at 9.68 eV. It's the lowest in the other methods too.", "Of the thresholds given, the lowest whose ion keeps its own bonds is e⁻ + Hf(CH2tBu)Cl3 → HfCl3⁺ + CH2tBu + 2 e⁻, at 11.09 eV.", "In ωB97M-V the lowest dissociative attachment here is e⁻ + Hf(CH2tBu)Cl3 → Hf(CH2tBu)Cl2 + Cl⁻, at 1.82 eV. It's the lowest in the other methods too."]}, "structures": [{"species": "Hf(CH2tBu)Cl3", "spin": "singlet", "in_ωB97X-D3(BJ)": {"parts": [{"part": "Hf", "count": 1, "Hirshfeld_charge_e": 0.66}, {"part": "CH2tBu", "count": 1, "distances_Å": {"Hf–C": 2.178}, "Hirshfeld_charge_e": -0.1}, {"part": "Cl", "count": 3, "distances_Å": {"Hf–Cl": 2.334}, "Hirshfeld_charge_e": -0.19}], "angles_degrees": {"C–Hf–Cl": [103, 107, 111], "Cl–Hf–Cl": [110, 111, 114]}, "zero_point_energy_eV": 4.152, "atoms_Å": "Hf 0.000 0.000 0.000; C -2.278 -3.298 2.141; C -2.165 -1.975 1.367; C -3.165 -0.966 1.949; C -2.495 -2.228 -0.114; C -0.730 -1.414 1.487; H -2.023 -3.153 3.203; H -3.304 -3.701 2.089; H -1.594 -4.057 1.728; H -3.119 0.001 1.423; H -2.959 -0.782 3.016; H -4.196 -1.345 1.864; H -2.489 -1.289 -0.700; H -3.503 -2.658 -0.230; H -1.775 -2.923 -0.574; H -0.541 -1.021 2.504; H 0.009 -2.236 1.350; Cl 0.631 -1.246 -1.870; Cl -1.605 1.629 -0.463; Cl 1.870 0.936 1.021"}}, {"species": "Hf(CH2tBu)Cl3⁺", "spin": "doublet", "⟨S²⟩_in_ωB97M-V": 0.75, "starts_relaxed": {"by the learned potential": 24, "by DFT": 2}, "in_ωB97X-D3(BJ)": {"parts": [{"part": "Hf", "count": 1, "Hirshfeld_charge_e": 0.66, "Hirshfeld_spin": 0.14}, {"part": "CH2tBu", "count": 1, "distances_Å": {"Hf–C": 2.471}, "Hirshfeld_charge_e": 0.63, "Hirshfeld_spin": 0.81}, {"part": "Cl", "count": 2, "distances_Å": {"Hf–Cl": 2.284}, "Hirshfeld_charge_e": -0.1, "Hirshfeld_spin": 0.01}, {"part": "Cl", "count": 1, "distances_Å": {"Hf–Cl": 2.3}, "Hirshfeld_charge_e": -0.1, "Hirshfeld_spin": 0.03}], "angles_degrees": {"C–Hf–Cl": [93, 143], "Cl–Hf–Cl": [107, 110]}, "zero_point_energy_eV": 4.132, "atoms_Å": "Hf 0.000 0.000 0.000; C -1.793 -3.261 2.071; C -1.329 -2.015 1.250; C -2.039 -0.771 1.828; C -1.695 -2.261 -0.232; C 0.165 -1.977 1.473; H -1.549 -3.141 3.136; H -2.885 -3.355 1.965; H -1.319 -4.178 1.694; H -1.880 0.206 1.314; H -1.764 -0.611 2.880; H -3.128 -0.900 1.757; H -1.525 -1.430 -0.955; H -2.779 -2.425 -0.321; H -1.166 -3.136 -0.633; H 0.552 -1.600 2.428; H 0.804 -2.688 0.935; Cl 1.531 -0.815 -1.487; Cl -1.489 1.290 -1.188; Cl 1.039 1.376 1.499"}}, {"species": "Hf(CH2tBu)Cl3⁻", "spin": "doublet", "⟨S²⟩_in_ωB97M-V": 0.75, "starts_relaxed": {"by the learned potential": 24, "by DFT": 3}, "in_ωB97X-D3(BJ)": {"parts": [{"part": "Hf", "count": 1, "Hirshfeld_charge_e": 0.38, "Hirshfeld_spin": 0.82}, {"part": "CH2tBu", "count": 1, "distances_Å": {"Hf–C": 2.266}, "Hirshfeld_charge_e": -0.36, "Hirshfeld_spin": 0.07}, {"part": "Cl", "count": 3, "distances_Å": {"Hf–Cl": 2.435}, "Hirshfeld_charge_e": -0.34, "Hirshfeld_spin": 0.04}], "angles_degrees": {"C–Hf–Cl": [94, 129], "Cl–Hf–Cl": [98, 150]}, "zero_point_energy_eV": 4.116, "atoms_Å": "Hf 0.000 0.000 0.000; C -2.212 -1.513 -2.409; C -1.024 -2.396 -1.995; C 0.175 -2.085 -2.907; C -1.417 -3.874 -2.181; C -0.649 -2.105 -0.528; H -1.952 -0.443 -2.340; H -2.524 -1.719 -3.449; H -3.078 -1.684 -1.747; H -0.051 -2.321 -3.963; H 1.061 -2.667 -2.603; H 0.448 -1.017 -2.851; H -0.580 -4.536 -1.898; H -2.278 -4.129 -1.540; H -1.691 -4.098 -3.228; H -1.511 -2.357 0.122; H 0.174 -2.784 -0.223; Cl 2.367 -0.558 0.123; Cl -2.085 0.561 1.122; Cl 0.179 1.960 -1.427"}}], "run_times": ["ωB97X-D3(BJ) relaxations of a neutral species, with its vibrations, and its single points in four functionals and with spin–orbit coupling, and its ions at that structure, its Hartree–Fock orbitals and its dipole in small fields, in PySCF (20 atoms): 1,351 s on 16 vCPUs (AMD EPYC).", "search over the ions' shapes, conformers and spins, with the learned potential OrbMol-v2, 4 runs (4 to 20 atoms): 16 to 210 s each on 4 vCPUs (AMD EPYC).", "ωB97X-D3(BJ) relaxations of a cation, with its vibrations, and its single points in four functionals and with spin–orbit coupling, in PySCF (20 atoms): 1,405 s on 16 vCPUs (AMD EPYC).", "ωB97X-D3(BJ) relaxations of an anion, with its vibrations, and its single points in four functionals and with spin–orbit coupling, in PySCF (20 atoms): 1,772 s on 16 vCPUs (AMD EPYC).", "ωB97X-D3(BJ) relaxations of a neutral species, with its vibrations, and its single points in four functionals and with spin–orbit coupling, and its ions at that structure, its Hartree–Fock orbitals and its dipole in small fields, in PySCF, 3 runs (1 to 16 atoms): 20 to 777 s each on 4 vCPUs (AMD EPYC).", "ωB97X-D3(BJ) relaxations of a cation, with its vibrations, and its single points in four functionals and with spin–orbit coupling, in PySCF, 3 runs (1 to 16 atoms): 14 to 374 s each on 4 vCPUs (AMD EPYC).", "ωB97X-D3(BJ) relaxations of an anion, with its vibrations, and its single points in four functionals and with spin–orbit coupling, in PySCF, 3 runs (1 to 16 atoms): 13 to 726 s each on 4 vCPUs (AMD EPYC).", "search over shapes, conformers and spins, with the learned potential OrbMol-v2 (19 atoms): 52 s on 4 vCPUs (Intel Xeon).", "ωB97X-D3(BJ) relaxations of a neutral species, with its vibrations, and its single points in four functionals and with spin–orbit coupling, and its ions at that structure, its Hartree–Fock orbitals and its dipole in small fields, in PySCF (19 atoms): 1,808 s on 8 vCPUs (AMD EPYC).", "ωB97X-D3(BJ) relaxations of a cation, with its vibrations, and its single points in four functionals and with spin–orbit coupling, in PySCF (19 atoms): 1,207 s on 8 vCPUs (Intel Xeon).", "ωB97X-D3(BJ) relaxations of an anion, with its vibrations, and its single points in four functionals and with spin–orbit coupling, in PySCF (19 atoms): 2,693 s on 8 vCPUs (AMD EPYC)."]}